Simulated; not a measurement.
{"material": "amorphous SiO₂/largely crystalline HfO₂ with an oxide layer of 50% La and 50% W, at 10.9×10¹⁴ cations/cm²", "family": "thinner and thicker dipole layers between amorphous silica and largely crystalline hafnia", "design": {"dopant": "W", "codopant": "La", "share": 50, "cations": 12}, "added_cations_1e14_per_cm2": {"La": 5.44, "W": 5.44}, "method": "Learned potentials made this structure. NEP89 quenched the two films, and PET-MAD relaxed them, and then, with every mass set to 25 u, melted the middle of the stack at 5000 K, held it at 3200 K for 4.5 ps, cooled it to 1400 K in 9 ps and then to 100 K, and relaxed it. r²SCAN at 500 eV (PAW, Γ point, dipole correction) then relaxed it for up to 12 steps, towards 0.12 eV/Å. Atoms tagged 0 stayed where the potentials put them, and those tagged 2 moved as one body. The undoped stacks' and crystalline oxides' values were calculated beforehand in the DFT code, with the same PAW files. A threshold shift is the vacuum step of a blank, which is the same stack with a layer of HfO₂, less this stack's. The blank's layer has as many cations as this one. What HSE06 adds to the blank is taken from a blank with eight. No cell was tested for whether bonds still join the silica to the hafnia.", "check_against_measurements": "At this dose the method failed its check. With La, Al and Y, mean shifts from the blank were 0.37 V off, where predicting no shift gives 0.29, though the three came out in the measured order. From the stack with no layer, which wasn't the check's zero, they were 0.20 V off. The measured values were interpolated or scaled from other doses, and the other elements and quantities are unchecked at this one. Measured with La alone, in other stacks: −55 mV for each 10¹⁴/cm² (Suarez-Segovia et al., IEEE Electron Device Letters), and −0.35 V from a cap of unknown dose (Sato et al., VLSI Symposium 2008). No measured shift was compared for W.", "limits": "There is no silicon channel, gate metal or fixed charge, and the layer was put at the interface by hand. The potentials have no explicit long-range electrostatics. PET-MAD's energies favour large dipoles more than r²SCAN's do, so it probably exaggerates differences between layers. The slab's free faces can set its gap. The melt's height is fixed by an assumed volume for each oxide, which the added thickness mostly repeats.", "note": "This is one small glass. Its step scatters from glass to glass by 0.6 to 1.2 V, depending on the layer, so only the mean of many is a prediction. A state's shares are as the DFT code divides it among the atoms, and another division would give other shares.", "zero_of_the_shifts": "The blank only adds HfO₂ to HfO₂, which should shift nothing, yet its vacuum step lies 0.41 ± 0.05 V from that of the stack with no layer, for an unknown cause. So the zero of these shifts is unsure by about that much, and those from the blank were mostly more negative than the measured ones.", "threshold_shift_of_all_cells_V": {"mean": -0.725, "standard_error": 0.071, "cells": 125, "mean_from_the_stack_with_no_layer": -0.318}, "r2SCAN": {"vacuum_step_hafnia_less_silica_eV": -1.846, "slab_gap_eV": 3.107, "highest_filled_state_shares": {"O": 0.95, "Si": 0.0, "Hf": 0.05, "La": 0.0, "W": 0.0}, "lowest_empty_state_shares": {"O": 0.4, "Si": 0.0, "Hf": 0.04, "La": 0.02, "W": 0.53}, "threshold_shift_V": -0.085, "largest_force_left_eV_per_angstrom": 0.284, "dopants": {"La": {"effective_coordination_number": 5.49, "oxygen_bond_angstrom": 2.424, "share_of_its_oxygens_on_Si": 0.21, "share_of_its_oxygens_on_Hf": 0.64}, "W": {"effective_coordination_number": 4.4, "oxygen_bond_angstrom": 1.827, "share_of_its_oxygens_on_Si": 0.15, "share_of_its_oxygens_on_Hf": 0.35}}, "Si_O_Si_bridges": 42, "oxygens_on_one_Si": 12, "O_O_bonds": 0}, "structure_from_the_learned_potentials": {"cell_angstrom": [10.5, 10.5, 32.0], "elements": "O O O Si O Si O Si O O O Si Si O Si O Si O O Si O O O Si Si O O O Si Si O Si O Si O Si O Si O Si O O Si O Si O O O O Si O O O O O O O O O O Si O Si O Si O O O O O Si O O O O O Hf O Hf Hf Hf Hf O O O O Hf O O Hf O O Hf O O Hf O O Hf O O O Hf O O O O Hf O Hf Hf O O O Hf O Hf O Hf O Hf O O Hf O O O O O O O O O O Hf Hf O Hf O Hf O O Hf O O O O O La O O W O W O O La W O O O O La O O O O W W La O O W O La O O O O O O La O", "tags": "000101100101110000010110110111000110101010011011010010101100001101010001111121112211212122222212221121112121221222111212111222212112112122122112111111111111111111111111111111111111111", "positions_angstrom": [[5.747, 2.725, 7.751], [1.735, 3.892, 5.782], [0.318, 4.396, 7.929], [6.429, 2.826, 9.201], [6.294, 5.914, 7.611], [4.869, 4.327, 11.321], [1.887, 3.97, 10.016], [0.259, 4.372, 6.302], [9.318, 0.576, 5.521], [6.265, 7.44, 12.468], [5.131, 6.697, 5.515], [10.078, 4.615, 12.075], [0.771, 4.984, 9.374], [1.158, 4.506, 12.484], [8.843, 1.992, 6.181], [10.344, 5.91, 5.898], [7.461, 5.685, 8.713], [9.013, 8.357, 6.161], [1.593, 8.544, 7.885], [6.406, 7.845, 14.033], [6.5, 4.325, 5.56], [5.661, 9.279, 9.924], [9.408, 5.59, 13.159], [5.953, 2.95, 6.162], [1.6, 8.005, 9.427], [2.523, 8.34, 15.557], [3.918, 0.04, 8.748], [10.057, 5.116, 10.496], [9.252, 3.262, 17.951], [4.274, 8.985, 9.106], [9.634, 3.344, 5.691], [9.035, 6.769, 6.363], [1.346, 0.962, 8.553], [2.082, 3.542, 11.571], [9.89, 1.139, 10.153], [6.416, 5.857, 5.982], [0.464, 8.524, 10.428], [2.049, 9.017, 6.402], [6.243, 4.791, 12.131], [10.226, 0.905, 8.584], [7.222, 6.477, 10.141], [4.352, 7.884, 7.854], [3.193, 3.701, 6.511], [1.486, 6.403, 9.224], [6.163, 6.268, 11.36], [0.735, 9.336, 5.545], [3.07, 8.416, 10.034], [3.603, 3.704, 12.091], [9.304, 1.963, 7.75], [6.499, 10.493, 10.695], [8.743, 6.346, 7.935], [9.842, 10.011, 7.857], [1.478, 2.037, 11.703], [4.4, 3.028, 5.598], [4.674, 5.886, 10.756], [3.531, 5.275, 6.992], [5.229, 3.289, 10.172], [3.111, 5.54, 16.34], [7.236, 1.981, 5.846], [2.794, 10.474, 6.51], [9.833, 9.723, 6.257], [7.792, 6.409, 5.407], [10.368, 1.682, 11.6], [10.148, 0.538, 12.708], [3.943, 6.858, 6.618], [7.841, 9.797, 11.213], [7.516, 4.09, 9.03], [1.088, 10.35, 16.833], [2.828, 7.73, 5.804], [3.059, 2.506, 7.633], [2.815, 0.906, 7.862], [6.828, 1.338, 9.767], [1.66, 4.893, 18.989], [1.11, 9.86, 19.725], [1.055, 2.158, 20.428], [9.221, 2.705, 22.763], [0.414, 5.542, 26.162], [3.044, 8.386, 20.678], [8.997, 5.947, 15.217], [0.5, 1.748, 22.418], [2.165, 8.206, 25.058], [7.413, 5.543, 26.162], [10.183, 4.292, 17.016], [5.905, 10.323, 19.272], [7.415, 6.795, 24.579], [5.236, 0.062, 22.074], [9.164, 8.206, 25.06], [1.527, 3.02, 15.41], [7.412, 4.071, 24.774], [5.661, 2.955, 25.064], [0.413, 9.321, 24.775], [9.162, 4.395, 26.59], [7.415, 0.29, 26.168], [7.412, 1.544, 24.587], [9.334, 7.998, 22.938], [0.414, 0.289, 26.169], [5.668, 9.643, 26.59], [2.164, 4.393, 26.592], [0.866, 9.239, 21.622], [6.065, 9.404, 14.18], [7.416, 9.324, 24.771], [0.495, 4.632, 21.57], [2.133, 3.951, 20.648], [7.144, 7.818, 18.512], [5.658, 1.587, 26.541], [5.338, 7.325, 20.595], [2.162, 6.835, 26.53], [7.57, 6.986, 22.383], [5.663, 6.838, 26.532], [3.912, 5.542, 26.16], [1.746, 4.082, 16.999], [3.91, 4.069, 24.772], [9.162, 9.641, 26.593], [9.165, 1.585, 26.541], [8.57, 4.212, 21.378], [8.237, 5.99, 17.059], [0.178, 6.373, 22.567], [2.161, 1.583, 26.543], [5.407, 3.878, 21.246], [5.661, 4.397, 26.586], [3.838, 1.326, 22.482], [5.414, 2.692, 22.934], [9.62, 8.565, 17.416], [2.161, 2.952, 25.067], [0.413, 6.794, 24.577], [3.914, 6.795, 24.577], [2.166, 9.64, 26.588], [5.688, 7.784, 22.998], [9.166, 6.836, 26.534], [7.721, 3.049, 17.431], [6.66, 5.168, 22.039], [0.413, 1.542, 24.585], [2.187, 2.828, 22.907], [2.05, 7.8, 22.911], [9.162, 2.954, 25.066], [3.944, 7.144, 22.228], [3.91, 1.544, 24.585], [5.666, 8.206, 25.058], [10.328, 9.241, 14.751], [3.916, 0.29, 26.168], [3.918, 9.322, 24.774], [8.981, 5.449, 22.998], [1.292, 1.072, 18.655], [0.414, 4.069, 24.775], [7.143, 2.789, 20.905], [7.583, 4.442, 14.994], [3.625, 5.248, 21.593], [5.263, 7.087, 15.011], [9.556, 8.826, 12.085], [5.671, 0.484, 12.061], [8.507, 1.874, 15.252], [6.981, 2.814, 15.474], [5.49, 3.51, 16.476], [6.307, 8.652, 19.787], [9.558, 3.045, 12.055], [9.929, 0.094, 21.955], [4.993, 1.964, 18.262], [0.453, 8.635, 16.305], [7.871, 7.465, 14.555], [9.222, 3.975, 19.409], [1.624, 7.86, 18.005], [10.134, 1.887, 17.898], [0.26, 1.283, 14.942], [5.364, 4.154, 19.213], [8.477, 6.204, 20.636], [2.866, 6.413, 13.592], [2.07, 0.216, 22.383], [5.428, 0.682, 13.941], [2.882, 8.78, 18.918], [6.12, 5.578, 17.621], [0.426, 7.407, 20.853], [3.239, 0.018, 18.508], [3.401, 6.862, 15.133], [3.822, 2.517, 20.746], [7.372, 0.795, 22.254], [0.294, 6.764, 15.828], [7.512, 8.876, 21.114], [5.925, 1.041, 15.774], [2.589, 2.537, 18.01], [4.359, 8.02, 18.293], [6.139, 2.45, 13.797], [9.927, 6.42, 18.86], [3.733, 0.724, 14.087]]}, "structure_after_r2SCAN": {"cell_angstrom": [10.5, 10.5, 32.0], "elements": "O O O Si O Si O Si O O O Si Si O Si O Si O O Si O O O Si Si O O O Si Si O Si O Si O Si O Si O Si O O Si O Si O O O O Si O O O O O O O O O O Si O Si O Si O O O O O Si O O O O O Hf O Hf Hf Hf Hf O O O O Hf O O Hf O O Hf O O Hf O O Hf O O O Hf O O O O Hf O Hf Hf O O O Hf O Hf O Hf O Hf O O Hf O O O O O O O O O O Hf Hf O Hf O Hf O O Hf O O O O O La O O W O W O O La W O O O O La O O O O W W La O O W O La O O O O O O La O", "tags": "000101100101110000010110110111000110101010011011010010101100001101010001111121112211212122222212221121112121221222111212111222212112112122122112111111111111111111111111111111111111111", "positions_angstrom": [[5.747, 2.725, 7.751], [1.735, 3.892, 5.782], [0.318, 4.396, 7.929], [6.477, 2.784, 9.18], [6.294, 5.914, 7.611], [4.868, 4.264, 11.266], [1.944, 3.966, 9.974], [0.259, 4.372, 6.302], [9.318, 0.576, 5.521], [5.977, 7.522, 12.259], [5.131, 6.697, 5.515], [10.09, 4.544, 11.991], [0.823, 4.968, 9.345], [1.158, 4.453, 12.434], [8.843, 1.992, 6.181], [10.344, 5.91, 5.898], [7.461, 5.685, 8.713], [9.013, 8.357, 6.161], [1.593, 8.544, 7.885], [6.242, 7.849, 13.825], [6.5, 4.325, 5.56], [5.733, 9.233, 9.765], [9.401, 5.619, 12.952], [5.953, 2.95, 6.162], [1.641, 7.993, 9.417], [2.255, 8.17, 14.993], [3.918, 0.04, 8.748], [10.075, 5.021, 10.422], [8.942, 3.08, 17.415], [4.288, 8.986, 9.073], [9.634, 3.344, 5.691], [9.035, 6.769, 6.363], [1.346, 0.962, 8.553], [2.093, 3.495, 11.518], [9.837, 1.175, 10.109], [6.416, 5.857, 5.982], [0.488, 8.517, 10.384], [2.049, 9.017, 6.402], [6.154, 4.873, 12.12], [10.226, 0.905, 8.584], [7.214, 6.485, 10.127], [4.352, 7.884, 7.854], [3.193, 3.701, 6.511], [1.52, 6.393, 9.218], [6.044, 6.278, 11.237], [0.735, 9.336, 5.545], [3.108, 8.407, 10.027], [3.602, 3.663, 12.049], [9.304, 1.963, 7.75], [6.532, 10.44, 10.558], [8.743, 6.346, 7.935], [9.842, 10.011, 7.857], [1.481, 1.994, 11.592], [4.4, 3.028, 5.598], [4.658, 5.749, 10.523], [3.531, 5.275, 6.992], [5.321, 3.14, 10.241], [2.846, 5.373, 15.641], [7.236, 1.981, 5.846], [2.794, 10.474, 6.51], [9.833, 9.723, 6.257], [7.792, 6.409, 5.407], [10.388, 1.618, 11.543], [10.155, 0.395, 12.549], [3.943, 6.858, 6.618], [7.838, 9.753, 11.146], [7.516, 4.09, 9.03], [0.944, 10.193, 16.408], [2.828, 7.73, 5.804], [3.059, 2.506, 7.633], [2.815, 0.906, 7.862], [6.911, 1.276, 9.647], [1.308, 4.954, 18.346], [0.902, 9.771, 19.226], [0.73, 2.059, 19.863], [8.898, 2.605, 22.137], [0.122, 5.355, 25.534], [2.886, 8.322, 20.172], [8.795, 5.821, 14.954], [0.185, 1.652, 21.816], [1.873, 8.019, 24.429], [7.121, 5.355, 25.534], [9.799, 4.112, 16.401], [5.792, 10.426, 18.85], [7.122, 6.608, 23.95], [4.869, -0.148, 21.454], [8.871, 8.018, 24.432], [1.298, 2.713, 15.071], [7.12, 3.884, 24.146], [5.368, 2.768, 24.436], [0.12, 9.134, 24.146], [8.87, 4.207, 25.961], [7.123, 0.103, 25.54], [7.119, 1.357, 23.958], [9.115, 7.879, 22.284], [0.121, 0.102, 25.54], [5.376, 9.456, 25.961], [1.871, 4.205, 25.963], [0.424, 9.115, 21.125], [5.949, 9.406, 14.064], [7.124, 9.136, 24.143], [0.32, 4.503, 20.914], [1.887, 3.815, 19.864], [6.924, 7.997, 17.898], [5.366, 1.4, 25.912], [5.166, 7.147, 19.934], [1.869, 6.648, 25.901], [7.277, 6.86, 21.713], [5.371, 6.65, 25.904], [3.62, 5.355, 25.532], [1.418, 4.064, 16.416], [3.618, 3.882, 24.144], [8.869, 9.454, 25.964], [8.873, 1.398, 25.912], [8.199, 4.067, 20.753], [7.869, 5.867, 16.699], [-0.02, 6.191, 21.945], [1.868, 1.395, 25.914], [5.05, 3.761, 20.747], [5.368, 4.21, 25.958], [3.495, 1.135, 21.875], [5.135, 2.465, 22.326], [9.504, 8.458, 17.1], [1.869, 2.765, 24.439], [0.121, 6.607, 23.948], [3.621, 6.608, 23.948], [1.874, 9.453, 25.959], [5.402, 7.627, 22.374], [8.874, 6.648, 25.906], [7.408, 2.814, 16.979], [6.33, 5.02, 21.526], [0.121, 1.355, 23.957], [1.899, 2.643, 22.323], [1.757, 7.623, 22.296], [8.869, 2.767, 24.438], [3.687, 6.992, 21.6], [3.618, 1.356, 23.956], [5.374, 8.019, 24.43], [10.082, 8.987, 14.428], [3.623, 0.102, 25.539], [3.626, 9.135, 24.145], [8.721, 5.355, 22.28], [1.064, 1.02, 18.158], [0.121, 3.882, 24.146], [6.766, 2.685, 20.238], [7.58, 4.262, 14.488], [3.308, 5.112, 20.948], [5.096, 7.067, 14.783], [9.484, 8.613, 11.965], [5.581, 0.39, 11.843], [7.972, 1.577, 14.789], [6.67, 2.829, 15.015], [5.322, 3.703, 15.994], [6.013, 8.67, 19.204], [9.582, 2.969, 12.083], [9.55, 0.03, 21.316], [4.833, 1.949, 17.778], [0.319, 8.466, 15.96], [7.702, 7.371, 14.245], [9.006, 3.769, 18.874], [1.579, 7.772, 17.531], [9.859, 1.719, 17.329], [-0.24, 1.134, 14.745], [4.953, 4.124, 18.739], [8.005, 6.015, 19.928], [2.968, 6.456, 12.934], [1.694, 0.06, 21.807], [5.153, 0.587, 13.673], [2.662, 8.845, 18.476], [5.752, 5.736, 17.387], [0.128, 7.29, 20.256], [3.013, 0.116, 18.11], [3.251, 6.77, 14.572], [3.526, 2.363, 20.183], [7.007, 0.675, 21.577], [0.124, 6.53, 15.662], [7.208, 8.762, 20.576], [5.433, 1.103, 15.495], [2.244, 2.672, 17.716], [4.257, 8.263, 17.867], [5.721, 2.432, 13.444], [9.699, 6.25, 18.349], [3.468, 0.417, 13.648]]}, "run_times": ["melt and quench of 2 cells with the learned potential PET-MAD, 64 runs (183 atoms): 2,870 to 6,989 s each on 4 vCPUs (AMD EPYC, Intel Xeon).", "r²SCAN relaxation, 127 runs (183 atoms): 169 to 1,057 s each on 16 vCPUs (AMD EPYC, Intel Xeon).", "HSE06 single point, 3 runs (183 atoms): 567 to 1,254 s each on 16 vCPUs (AMD EPYC, Intel Xeon)."]}